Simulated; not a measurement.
{"formula": "C2H3N", "space_group": "Cmc2_1", "property": "spin–orbit splittings at the band edges", "method": {"name": "r²SCAN with spin–orbit coupling", "program": "dft", "known_error": "In our tests on 11 semiconductors with no atom heavier than tellurium, r²SCAN's split-off energies were typically 5% under the measured ones (in Carrier and Wei, arXiv:cond-mat/0403409), while its gaps are usually too narrow, and its spin splittings have had only one test against measurement (Sakano et al., arXiv:1205.3005)."}, "notes": ["The bands, and so the gap, were made self-consistent with spin–orbit coupling, with no atom moved.", "Coordinates of k are in the reciprocal axes of the conventional cell.", "The remaining notes are on the crystal's structure and ground state.", "In a crystal of molecules, the gap in r²SCAN+rVV10 was typically 35 to 45% narrower than by G₀W₀ in our tests."], "caution": "The crystal's structure or ground state is in some doubt; see the notes after the results.", "structure": {"cell": {"a": 5.805, "b": 5.113, "c": 7.587}, "sites": [["C", "4a", 0, 0.0627, 0], ["C", "4a", 0, 0.2761, 0.1241], ["H", "4a", 0, 0.1232, 0.5709], ["H", "8b", 0.1531, 0.0746, 0.9168], ["N", "4a", 0, 0.4468, 0.2239]], "relaxed_in": "r²SCAN+rVV10", "starting_structure": "a measured one from the Crystallography Open Database"}, "values": {"r²SCAN_gap_without_the_coupling_eV": 6.78, "r²SCAN_gap_with_the_coupling_eV": 6.78, "valence_top_at": "near k = (1, 0.03, 0)", "conduction_bottom_at": "Γ", "valence_spin_splitting_meV": 0, "valence_spin_splitting_coefficient_α_eV_Å": "under 0.05", "conduction_spin_splitting_meV": 0, "conduction_spin_splitting_coefficient_α_eV_Å": "under 0.05"}, "ground_state": {"method": "r²SCAN+rVV10", "program": "dft", "energy_above_hull_meV_per_atom": 229, "magnetic_order": "none"}, "notes_on_the_results": {"notes": ["Without the coupling, neither edge is a threefold level that lies clear of the other bands, so no split-off energy is given.", "Spins at the valence edge: the band's two branches lie within 1 meV of each other. Near the zone-boundary point k = (1, 0, 0) they have no splitting that is linear in k, or one with a coefficient under 0.05 eV Å.", "Spins at the conduction edge: the band's two branches lie within 1 meV of each other. Near Γ they have no splitting that is linear in k, or one with a coefficient under 0.05 eV Å.", "The remaining notes are on the crystal's structure and ground state.", "Its volume ends 13% smaller and its cell's a ends 6% shorter than in the measured structure from which it began. The calculation leaves out thermal and zero-point expansion.", "Another structure of this formula, in space group P2_12_12_1, made of separate C₄H₆N₂ molecules, lies 87 meV per atom below the crystal."]}, "run_times": {"this_property": ["r²SCAN single point, 2 runs (12 atoms): 7 s (96 k-points) and 10 s (400 k-points) on 4 vCPUs (AMD EPYC).", "r²SCAN single point with band energies, 3 runs (12 atoms, 96 k-points): from 6 s (bands at 6 k-points) to 12 s (bands at 106 k-points) on 4 vCPUs (AMD EPYC), summing to 25 s.", "r²SCAN+SOC single point with band energies (12 atoms, 96 k-points, with a search for the band edges over many further k-points): 10 s on 16 vCPUs (AMD EPYC).", "Together these used 5.5 vCPU-minutes."]}}